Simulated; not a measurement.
{"material": "amorphous Hf₀.₇Si₀.₃O₂ on Ge", "family": "amorphous insulators on silicon, germanium and other cubic channels", "design": {"channel": "Ge", "host": "Hf", "guest": "Si", "share": 0.3, "nitrogen": 0}, "what": "band alignment of amorphous Hf₀.₇Si₀.₃O₂ and Ge(001), as the mean of 10 stacks", "method": "A stack is periodic, with two abrupt interfaces on Ge(001), and has no native oxide, interlayer, hydrogen or fixed charge. The insulator has just enough extra anions to take the electrons of the faces' cut bonds. The insulator was melted and quenched between the faces by the learned potential PET-MAD, with every mass set to 25 u, under restraints that keep the channel whole, its back bonds free of anions, the anions apart and the film unpolarised. Then r²SCAN relaxed it for up to about eight steps at one k-point, with the channel's inner planes held, and lined up the two sides by the potentials at their atoms. The insulator's edges are medians over 6 cells of the glass alone, which PET-MAD quenched and r²SCAN relaxed. They are from PBE0 with 1/ε∞ of exact exchange, in one snapshot of PET-MAD's zero-point and 300 K vibrations. The channel's edges are HSE06's at r²SCAN's lattice, with the valence edge raised as spin–orbit coupling raises r²SCAN's. The code is our DFT code, but for the channel's lattice and spin–orbit shift and the glass's ε∞, which are VASP's. The optical permittivity is from r²SCAN in VASP.", "check_against_measurements": {"summary": "This method failed its check, against internal photoemission from one group on 12 channels and photoemission from seven groups on silicon. Between channels, a change in the insulator's conduction edge over the channel's valence edge was 0.68 eV off (root mean square), where 0.5 was allowed and predicting no change gives 0.70. A change of insulator was 0.69 eV off for electrons, against 0.64, and 0.87 for holes, against 0.92. Without silica, both were about twice as far off as predicting no change. Against internal photoemission, the conduction edges of insulators other than silica lay 0.5 eV too low on silicon, on average, and 0.5 eV too high on germanium. Barriers for holes were 0.7 eV too high on average, and Al₂O₃'s and HfO₂'s on silicon 0.9 to 2.3 eV too high. Nine of the alloy channels weren't compared, SiGe among them. The channel's gap, which the barrier for electrons subtracts, is unchecked, as are the density, the permittivity and the bonds.", "properties": {}}, "caveats": ["The potential feels no long-range field, and it sets where the ions near the interface end up, and so the interface's dipole. Melting eight pairs again in r²SCAN moved their mean barriers by up to 0.7 eV, and the standard errors leave that out.", "A stack has a gap if r²SCAN gives it over 0.3 eV at its one k-point. The others are averaged in, and the mean is unsound if they are the majority.", "By our own rule, a cell is partly crystallised if its cations' strongest Bragg peak is over half a perfect crystal's. Glassy ones have 0.15 to 0.4 of it, and some lie between.", "The hybrid's gaps of these glasses can miss those of real films by about 2 eV either way. Silica's is 9.9 eV against a measured 8.9 (Afanas'ev and Stesmans, 2000)."], "against_photoemission": "This very pair wasn't compared. In the check's HfO₂ on Ge, the insulator's conduction edge over the channel's valence edge is 0.52 eV above one group's measured value, and the barrier for holes is within 0.1 eV of what follows from that group's gap of the insulator. This design may miss by another amount.", "percent_of_stacks_with_a_gap": 80.0, "channel_gap_ev": 0.618, "values": {"electron_barrier_ev": 3.202, "hole_barrier_ev": 3.081, "insulator_gap_ev": 6.901, "density_g_cm3": 6.655, "optical_permittivity": 3.374}, "standard_errors_of_sampling": {"electron_barrier_ev": 0.226, "hole_barrier_ev": 0.211, "insulator_gap_ev": 0.099, "density_g_cm3": 0.084, "optical_permittivity": 0.043}, "standard_deviation_between_stacks_ev": 0.633, "with_the_glass_edges_from": {"r2scan": {"electron_barrier_ev": 2.414, "hole_barrier_ev": 1.832}, "hse06": {"electron_barrier_ev": 2.773, "hole_barrier_ev": 2.564}, "dielectric_dependent_pbe0_at_rest": {"electron_barrier_ev": 3.302, "hole_barrier_ev": 3.268}}, "partly_crystallised_but_counted_with_the_rest": {"stacks": "0 of 10", "cells_of_the_glass": "0 of 6"}, "definitions": "The barrier for holes is the channel's valence edge less the insulator's, and that for electrons is the insulator's conduction edge less the channel's. By our own rule, the glass's valence edge passes over one filled level for every 20 anions, which in oxides usually puts it 0.2 to 0.7 eV under the highest, and with nitrogen can put it further. Its conduction edge passes over up to as many empty levels that are spread over fewer than ten atoms.", "run_times": ["r²SCAN and HSE06 on the channel's crystal in our DFT code (8 atoms): 44 s on 16 vCPUs (Intel Xeon).", "melt, quench and vibrations of the glass with PET-MAD, 6 runs (102 atoms): 1,969 to 2,621 s each on 4 vCPUs (AMD EPYC).", "r²SCAN relaxation of the glass in our DFT code, 6 runs (102 atoms): 174 to 953 s each on 16 vCPUs (AMD EPYC, Intel Xeon).", "levels of the glass in our DFT code, once with HSE06 and twice with dielectric-dependent PBE0, 6 runs (102 atoms): 341 to 704 s each on 16 vCPUs (AMD EPYC, Intel Xeon).", "melt and quench of the insulator on the channel with PET-MAD, 10 runs (233 atoms): 659 to 1,211 s each on 16 vCPUs (AMD EPYC, Intel Xeon).", "r²SCAN relaxation of the stack in our DFT code, 10 runs (233 atoms): 395 to 790 s each on 16 vCPUs (Intel Xeon)."]}